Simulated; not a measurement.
{"formula": "AgCu2TiS4", "space_group": "I-42m", "property": "Bader charges", "method": {"name": "r²SCAN, with Bader's analysis of the density", "program": "our DFT code", "known_error": "In our tests on over 100 crystals, our DFT code's and VASP's mean charges of an element differed by 0.01 e in the median, and by about 0.3 e at most, in perchlorates, where our DFT code's match a calculation with all the electrons."}, "notes": ["A Bader charge is not an oxidation state: in a salt it's usually smaller, and in an alloy it also counts how the atoms share the space.", "Our own script averages the atoms' charges, and gives any maximum of the density on a bond between two like atoms of a non-metal or metalloid to those atoms.", "Electrons between the atoms, as in an electride, count as an atom's unless the density has a maximum there."], "caution": "The crystal's structure or ground state is in some doubt; see the notes after the results.", "structure": {"cell": {"a": 5.423, "c": 10.731}, "sites": [["Ag", "2a", 0, 0, 0], ["Cu", "4d", 0, 0.5, 0.25], ["Ti", "2b", 0, 0, 0.5], ["S", "8i", 0.2315, 0.2315, 0.366]], "relaxed_in": "r²SCAN", "starting_structure": "a calculated one from the Alexandria database"}, "values": {"mean_charges_e": {"Ag": 0.47, "Cu": 0.64, "Ti": 1.77, "S": -0.88}, "mean_basin_volumes_Å3": {"Ag": 20.6, "Cu": 13.4, "Ti": 10.6, "S": 25.0}}, "ground_state": {"method": "r²SCAN", "program": "our DFT code", "energy_above_hull_meV_per_atom": 52, "magnetic_order": "ferromagnetic"}, "notes_on_the_results": {"notes": ["The remaining notes are on the crystal's structure and ground state.", "DFT often gives a metal weak moments that the real one lacks, so this one's may not be real."]}, "run_times": {"this_property": ["Our DFT code, r²SCAN single point with Bader charges (8 atoms, 600 k-points, spin-polarised): 85 s on 4 vCPUs (AMD EPYC)."]}}